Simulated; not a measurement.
{"formula": "CaMn2SbO4", "space_group": "C2/c", "property": "relaxed structure and formation energy", "method": {"name": "r²SCAN+U (U = 1.7 eV on Mn)", "program": "dft", "known_error": "On oxides and halides with a U in our tests, it missed measured formation enthalpies by 0.03 eV per atom and volumes by 1% on average. Its competing phases and elements may have used one too. Put on one zero, their energies agreed within 0.13 meV per atom in nine of ten, but about one magnetic run in fifty ended in another state."}, "notes": ["A learned potential took the relaxation's first steps, and DFT finished it. No distortion of lower symmetry was looked for, except any that an order of spins or orbitals brings, so the crystal may be unstable against one.", "The values with spin–orbit coupling rest on a further run, with no atom moved and the spins started along c. All the others leave it out.", "The hull is built from a list of measured and predicted phases of these elements, in the same method. Most of those were relaxed by a learned potential and then loosely by DFT, which in a few left the potential's cell as it was.", "The energies of the metals with a U, and of O₂, F₂ and Cl₂, each have a shift that is fitted to measured formation enthalpies.", "The states at the Fermi level are averaged over about 0.1 eV.", "A label such as Mn1 counts that element's sites, in the structure's order.", "The formation energy is relative to fcc Ca, Mn's fitted energy, rhombohedral Sb and O₂'s fitted energy.", "Our list of phases has no other structure of this formula, so none was compared.", "r²SCAN+U can choose the wrong magnetic order, or give one to a crystal that really has none."], "caution": "Some of these results are doubtful; see the notes after them.", "structure": {"cell": {"a": 8.833, "b": 9.066, "c": 6.571, "beta": 125.39}, "sites": [["Ca", "4c", 0.25, 0.25, 0], ["Mn", "4a", 0, 0, 0], ["Mn", "4d", 0.25, 0.25, 0.5], ["Sb", "4b", 0, 0.5, 0], ["O", "8f", 0.0311, 0.2486, 0.5364], ["O", "8f", 0.2001, 0.0116, 0.3869]], "relaxed_in": "r²SCAN+U (U = 1.7 eV on Mn)", "before_relaxation": {"source": "a calculated one from the Alexandria database", "space_group": "C2/c", "cell": {"a": 8.96, "b": 9.152, "c": 6.664, "beta": 125.92}, "sites": [["Ca", "4c", 0.25, 0.25, 0], ["Mn", "4a", 0, 0, 0], ["Mn", "4d", 0.25, 0.25, 0.5], ["Sb", "4b", 0, 0.5, 0], ["O", "8f", 0.0286, 0.2488, 0.5343], ["O", "8f", 0.2017, 0.0115, 0.3921]]}}, "values": {"formation_energy_eV_per_atom": -1.873, "energy_above_hull_meV_per_atom": 288, "band_gap_eV": 0.0, "states_at_fermi_level_per_eV_per_atom": 0.05, "unenhanced_sommerfeld_coefficient_mJ_per_K2_per_mol_of_atoms": 0.13, "density_g_per_cm3": 5.2, "volume_Å3_per_atom": 13.41, "magnetic_order": "ferrimagnetic", "kind_of_order_is_decided_in_this_method": false, "net_moment_μB_per_formula_unit": 0.05, "formation_energy_with_spin_orbit_eV_per_atom": -1.87, "band_gap_with_spin_orbit_eV": 0.0, "states_at_fermi_level_with_spin_orbit_per_eV_per_atom": 0.05, "dimensions_of_bonding": 3, "is_polar": false, "nearest_neighbours_Å": {"Mn–O": 2.08, "Sb–O": 2.29, "Ca–O": 2.35}, "neighbours": {"Ca": "6 O (2 at 2.35, 2 at 2.45 and 2 at 2.49 Å) [CaO₆ octahedron, angles 75 to 105°]", "Mn1": "6 O (2 at 2.10, 2 at 2.27 and 2 at 2.28 Å) [MnO₆ octahedron, angles 83 to 97°]", "Mn2": "6 O (2 at 2.08, 2 at 2.24 and 2 at 2.91 Å)", "Sb": "4 O (2 at 2.29 and 2 at 2.30 Å) [SbO₄ square, angles 83 to 97°]", "O1": "3 Mn (1 at 2.08, 1 at 2.27 and 1 at 2.91 Å), 1 Sb at 2.29 Å and 2 Ca at 2.35 and 2.49 Å", "O2": "3 Mn (1 at 2.10, 1 at 2.24 and 1 at 2.28 Å), 1 Sb at 2.30 Å and 1 Ca at 2.45 Å"}, "shortest_distances_of_other_pairs_Å": {"Ca–Mn": 3.16, "Ca–Sb": 3.16, "Mn–Mn": 3.16, "Mn–Sb": 3.16, "Sb–Sb": 3.29, "Ca–Ca": 3.67}, "lowest_mixture_of_other_formulas": [{"formula": "MnO", "space_group": "Fm-3m", "share_of_atoms": 0.5, "formation_energy_eV_per_atom": -1.97, "structure_is_from": "the Materials Project"}, {"formula": "Ca2Sb2O5", "space_group": "Pnma", "share_of_atoms": 0.375, "formation_energy_eV_per_atom": -2.404, "structure_is_by_analogy": true}, {"formula": "CaO", "space_group": "Fm-3m", "share_of_atoms": 0.083, "formation_energy_eV_per_atom": -3.293, "structure_is_from": "the Materials Project"}, {"formula": "Sb", "share_of_atoms": 0.042}], "energy_above_that_mixture_meV_per_atom": 288}, "notes_on_the_results": {"notes": ["Another order lies about as low in the rougher runs, and the net moment is small, so the kind of order isn't decided.", "Through its 6 O, Ca shares edges with 2 Ca, 6 Mn and 2 Sb, and corners with 6 Mn and 2 Sb. Through its 6 O, Mn1 shares edges with 4 Ca and 6 Mn, and corners with 6 Sb. Through its 6 O, Mn2 shares edges with 2 Ca, 6 Mn and 2 Sb, and corners with 6 Ca and 2 Sb. Through its 4 O, Sb shares edges with 2 Ca and 2 Mn, and corners with 2 Ca and 8 Mn.", "Its opposed Mn moments are equal, as in an antiferromagnet, and it counts as ferrimagnetic only because no symmetry relates their sites.", "Occupations of the d shells' natural orbitals, out of 1 for each spin, with U = 1.7 eV on Mn: Mn1, majority 1.00 × 2, 0.99, 0.98, 0.97 and minority 0.12, 0.08, 0.04, 0.03 × 2; Mn2, majority 1.00 × 3, 0.99, 0.97 and minority 0.12, 0.05 × 2, 0.04, 0.03.", "The electrons with a U may settle in several states, and this is the lowest that a search found in this cell.", "It has no gap, as the valence and conduction bands overlap, by at least 0.44 eV.", "With spin–orbit coupling it has no gap, as the valence and conduction bands, of both spins together, overlap by at least 0.10 eV. Without it there is none, as they overlap by at least 0.16 eV. The two overlaps come from different k-points, so a change in them needn't all be the coupling's.", "The crystal comes out as a metal with its U, which suits insulators: a U favours moments, and an order of charges or orbitals that would open a gap can be missed."]}, "run_times": {"relaxation_and_ground_state": ["The learned potential PET-OMat, first guess at the structure, which DFT may not use (16 atoms): 15 s on 4 vCPUs (AMD EPYC).", "r²SCAN+U single point, 4 runs (16 atoms, spin-polarised): from 10 s (3×3×3 k-mesh, light settings) to 22 s (48 k-points) on 4 vCPUs (AMD EPYC), summing to 65 s.", "r²SCAN+U single point, 20 runs (spin-polarised): from 10 s (16 atoms, 144 k-points, light settings) to 83 s (32 atoms, 240 k-points) on 16 vCPUs (AMD EPYC), summing to 8.6 min.", "r²SCAN+U search for the lowest filling of the orbitals, 2 runs (16 atoms, 12 k-points, spin-polarised, light settings): 11 to 28 s each on 4 vCPUs (AMD EPYC).", "r²SCAN+U relaxation, 2 runs (16 atoms, spin-polarised): 33 s (180 k-points, 6 steps) and 98 s (480 k-points, 5 steps) on 16 vCPUs (AMD EPYC).", "r²SCAN+U single point with band energies, 2 runs (16 atoms, 480 k-points, spin-polarised): 29 s (bands at 21 k-points) and 74 s (bands at 276 k-points) on 16 vCPUs (AMD EPYC).", "r²SCAN+U single point with density of states (16 atoms, 80 k-points, 640-point k-mesh for the density of states, spin-polarised): 33 s on 16 vCPUs (AMD EPYC).", "r²SCAN+U+SOC single point with density of states (16 atoms, 80 k-points, 640-point k-mesh for the density of states): 4.8 min on 16 vCPUs (AMD EPYC).", "r²SCAN+U+SOC single point with band energies (16 atoms, 80 k-points, bands at 16 k-points): 92 s on 16 vCPUs (AMD EPYC).", "Together these used 5.3 vCPU-hours."]}}